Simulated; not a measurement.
{"formula": "Ag2CuTaTe4", "space_group": "P-42m", "property": "piezoelectric response", "method": {"name": "r²SCAN+rVV10, from the Berry phases and stresses of strained cells, the Born charges and the vibrations at Γ, at 0 K, with the response to a field in r²SCAN", "program": "dft", "known_error": "In our tests of r²SCAN on three crystals like wurtzite, d₃₃ was 2 to 20% from the measured one, and a soft crystal's coefficients, or those whose electrons' and atoms' parts largely cancel, can be much further off."}, "notes": ["The coefficients are the independent ones of one domain, in Voigt's notation, with x along a and y in the plane of a and b. e is for a held strain, and d for a free crystal. Both change sign in the inverted crystal.", "The values leave out spin–orbit coupling.", "The remaining notes are on the crystal's structure and ground state.", "r²SCAN+rVV10 puts Cu's and Ag's filled d levels too high, so such a compound's gap is typically 0.6 to 1.1 eV too narrow, and can close."], "values": {"largest_longitudinal_e_C_per_m2": 0.11, "largest_longitudinal_d_pC_per_N": 4.7, "largest_shear_d_pC_per_N": 11.3, "size_of_hydrostatic_d_pC_per_N": 0.0, "largest_longitudinal_g_mV_m_per_N": 67.4, "largest_thickness_coupling_k2_percent": 0.4, "largest_shear_thickness_coupling_k2_percent": 1.2, "largest_clamped_film_e31f_C_per_m2": 0.13, "largest_harvesting_figure_GPa": 0.24, "e_C_per_m2": {"e14": 0.1, "e36": 0.1}, "d_pC_per_N": {"d14": 6.7, "d36": 11.3}, "elastic_constants_GPa": {"C11": 49.3, "C12": 13.5, "C13": 16.0, "C33": 53.0, "C44": 14.2, "C66": 9.0}}, "structure": {"cell": {"a": 6.309, "c": 5.967}, "sites": [["Ag", "2e", 0.5, 0, 0], ["Cu", "1b", 0.5, 0.5, 0.5], ["Ta", "1d", 0.5, 0.5, 0], ["Te", "4n", 0.2587, 0.2587, 0.2683]], "relaxed_in": "r²SCAN+rVV10", "starting_structure": "a calculated one, made by putting other elements into a structure from the Materials Project or the Crystallography Open Database and relaxing it with the learned potential PET-OMat"}, "ground_state": {"method": "r²SCAN+rVV10", "program": "dft", "energy_above_hull_meV_per_atom": 0, "magnetic_order": "none"}, "notes_on_the_results": {"notes": ["The longitudinal e is largest in size along (x, y, z) = (0.58, 0.58, 0.58), at +0.11 C/m². Of that, −0.11 comes from the electrons with the atoms held, and +0.22 from the atoms' shifts.", "A plate's most nearly longitudinal thickness vibration has a coupling k² of up to 0.4%, with the plate's normal along (x, y, z) = (0.60, 0.60, 0.53). Along it, the static permittivity with the cell held is 7.8, and the stiffness against stretching is 43 GPa. A shear thickness vibration's k² is up to 1.2%, with the normal along (x, y, z) = (0.75, 0.00, 0.66). Its motion is along (x, y, z) = (0.00, 1.00, 0.00), with an e of 0.10 C/m² in size and a stiffness at zero field of 11.2 GPa. The static permittivity along that normal is 7.9.", "In a film that its substrate holds in the plane, the transverse coefficient e₃₁,f, which is the charge on its faces for a stretch in the plane, is up to 0.13 C/m² in size, with the film's normal along (x, y, z) = (0.43, 0.43, 0.79). With that normal, e₃₁,f is −0.13 C/m² for a stretch along (x, y, z) = (0.71, −0.71, 0.00), against −0.03 for one across that. Of the −0.13, +0.13 comes from the electrons with the atoms held, and −0.26 from the atoms' shifts, to which the vibration at 210 cm⁻¹ (45% Ta and 43% Te, by kinetic energy) gives −0.14. The harvesting figure e₃₁,f²/ε is up to 0.24 GPa, with the normal along (x, y, z) = (0.44, 0.44, 0.78), where the film's relative permittivity is 8.1.", "In size, the largest longitudinal d is 4.7 pC/N, along (x, y, z) = (0.58, 0.58, 0.58). The largest voltage coefficient g of a plate with electrodes on its faces, which is d over the free crystal's permittivity, both along its normal, is 67.4 mV m/N, along (x, y, z) = (0.58, 0.58, 0.56). The largest shear coefficient of any cut is 11.3 pC/N in size, with the field along c, and the shear in the plane normal to the field. The crystal isn't polar, so an equal pressure on all sides gives no polarisation."]}, "run_times": {"this_property": ["r²SCAN+rVV10 finite-difference Γ-point phonons with their ground state (8 atoms, 54 k-points): 38 s on 16 vCPUs (AMD EPYC).", "r²SCAN DFPT permittivity and Born charges with their ground state (8 atoms, 54 k-points, further k-points of its own for the field's response): 50 s on 4 vCPUs (AMD EPYC).", "r²SCAN+rVV10 single point with Berry-phase polarisation, 3 runs (8 atoms, 6×6×6 k-mesh): 28 to 36 s each on 4 vCPUs (AMD EPYC), summing to 99 s.", "r²SCAN+rVV10 single point with Berry-phase polarisation, 2 runs (8 atoms, 6×6×6 k-mesh): 11 to 15 s each on 16 vCPUs (AMD EPYC).", "Together these used 27 vCPU-minutes."]}}